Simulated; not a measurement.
{"formula": "Sb2(SO4)3", "space_group": "R-3c", "property": "electric field gradients and quadrupole couplings", "method": {"name": "r²SCAN", "program": "dft", "known_error": "In our tests on 74 crystals, 83 quadrupole couplings of various elements lay typically 10% from the measured ones, and within 25% four times in five, though small ones can be far off."}, "notes": ["The gradients are for atoms at rest. Vzz is the tensor's principal value of largest size. A coupling is the size of eQVzz/h, for the isotope's tabulated quadrupole moment Q (Stone, IAEA, INDC(NDS)-0833, 2021). A site's number counts its element's sites in the structure's order.", "Spin–orbit coupling is left out, which can move the gradients at and beside Sb. In our tests it moved some heavy elements' by next to nothing, and Bi's in Bi₂Se₃ by over half.", "The remaining notes are on the crystal's structure and ground state.", "The gap in r²SCAN is typically 20 to 30% too narrow, by our tests.", "With spin–orbit coupling a gap in r²SCAN is usually too narrow, so it needn't be nearer the real one than the gap without."], "caution": "The crystal's structure or ground state is in some doubt; see the notes after the results.", "values": {"sites": {"Sb": {"Vzz_1e21_V_per_m2": -26.0, "asymmetry": 0.0, "Vzz_axis": "along c", "isotope": "121Sb", "quadrupole_coupling_size_MHz": 341, "highest_NQR_line_MHz": 102}, "S": {"Vzz_1e21_V_per_m2": -3.92, "asymmetry": 0.63, "isotope": "33S", "quadrupole_coupling_size_MHz": 6.58, "highest_NQR_line_MHz": 3.5}, "O1": {"Vzz_1e21_V_per_m2": 13.4, "asymmetry": 0.1, "isotope": "17O", "quadrupole_coupling_size_MHz": 8.27, "highest_NQR_line_MHz": 2.48}, "O2": {"Vzz_1e21_V_per_m2": 15.6, "asymmetry": 0.33, "isotope": "17O", "quadrupole_coupling_size_MHz": 9.68, "highest_NQR_line_MHz": 2.85}}}, "structure": {"cell": {"a": 9.269, "c": 20.336}, "sites": [["Sb", "12c", 0, 0, 0.1477], ["S", "18e", 0.3459, 0, 0.25], ["O", "36f", -0.0008, 0.2627, 0.3104], ["O", "36f", -0.0364, 0.1468, 0.9185]], "relaxed_in": "r²SCAN", "starting_structure": "a calculated one from the Materials Project"}, "ground_state": {"method": "r²SCAN", "program": "dft", "energy_above_hull_meV_per_atom": 18, "magnetic_order": "none"}, "notes_on_the_results": {"notes": ["By Löwdin's projections, Sb's p orbital along the axis of Vzz holds 0.66 electrons, and the two across it 0.46 each on average. These counts move charge from anions to cations, so they compare only between sites with like neighbours, and to about 0.03 electron. In our tests such counts followed large changes of a gradient, but not always those of about 10%.", "The remaining notes are on the crystal's structure and ground state.", "The crystal's relaxation moved far from the starting structure.", "The crystal lies 18 meV per atom above another structure of this formula, one from OQMD in space group P2_1/c."]}, "run_times": {"this_property": ["r²SCAN single point with electric field gradients (34 atoms, 80 k-points): 10 s on 16 vCPUs (Intel Xeon).", "r²SCAN single point (34 atoms, 80 k-points): 15 s on 16 vCPUs (Intel Xeon).", "Together these used 6.7 vCPU-minutes."]}}